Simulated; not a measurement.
{"formula": "RaIn2Po4", "space_group": "I422", "property": "refractive index and optical absorption", "method": {"name": "r²SCAN+rVV10 by independent particles, moved to HSE06's gap, without excitons, local fields, phonons or spin–orbit coupling", "program": "dft", "known_error": "In our test on PbTe, whose gap spin–orbit coupling nearly closes, this method falsely made it a solar cell of 28% efficiency."}, "notes": ["If p, d or f levels of Po form a band edge, spin–orbit coupling mixes them, which can brighten a weak or forbidden transition, though not one that parity forbids, and can shrink the spread between polarisations.", "The onsets share the error of HSE06's gap. We have no test against measurement on compounds of Po or At, and in our tests on 56 of Tl, Pb or Bi, HSE06 without spin–orbit coupling missed the measured gap by 0.5 eV on average, and was usually too wide.", "Coordinates of k are in the reciprocal axes of the conventional cell.", "The remaining notes are on the crystal's structure and ground state.", "Nearly all the compounds of Po and Ra from which the hull is built are copies of like elements' compounds, so a missing competing phase is likelier than usual.", "Without spin–orbit coupling, the gap in r²SCAN+rVV10 of a compound of Pb, Bi or Po can be far wider than the real one, as it is in PbTe and Bi₂Te₃.", "With spin–orbit coupling a gap in r²SCAN+rVV10 is usually too narrow, so it needn't be nearer the real one than the gap without."], "caution": "Some of these results are doubtful; see the notes after them.", "values": {"refractive_index_at_long_wavelengths": 3.08, "electronic_permittivity": 9.51, "refractive_index_at_589_nm": 4.45, "refractive_index_at_589_nm_by_polarisation": {"across c": 4.2, "along c": 4.9}, "birefringence_at_long_wavelengths": 0.387, "birefringence_at_589_nm": 0.7, "abbe_number": null, "onset_of_direct_absorption_at_1_per_μm_eV": 1.7, "onset_above_band_gap_eV": 0.86, "onset_of_direct_absorption_at_10_per_μm_eV": 2.05, "direct_absorption_at_589_nm_per_μm": 17, "efficiency_of_an_ideal_solar_cell_0.5_μm_thick_by_direct_absorption_percent": 11.2}, "structure": {"cell": {"a": 8.917, "c": 7.254}, "sites": [["Ra", "2a", 0, 0, 0], ["In", "4c", 0, 0.5, 0], ["Po", "8j", 0.3193, 0.8193, 0.25]], "relaxed_in": "r²SCAN+rVV10", "starting_structure": "a guess, made by putting other elements into another crystal's structure, with its cell estimated from like compounds, by learned potentials and a fit to DFT's volumes"}, "ground_state": {"method": "r²SCAN+rVV10", "program": "dft", "energy_above_hull_meV_per_atom": 9, "magnetic_order": "none"}, "notes_on_the_results": {"notes": ["Spin–orbit coupling takes much of HSE06's gap, so this spectrum, which lacks it, may be far from the real one.", "Every transition is moved up by 0.33 eV, which makes the least direct gap 1.42 eV, as in HSE06. The band gap in HSE06 is 0.84 eV, and without phonons nothing is absorbed between the two.", "The transition across r²SCAN+rVV10's least direct gap, at the zone-boundary point k = (1, 0, 0), is forbidden or nearly so: its Kane energy 2|p|²/m is under 0.01 eV. The first transition at that point whose mean Kane energy is 1 eV or more lies 0.53 eV higher.", "Some polarisation reaches 1 per μm at 1.64 eV, and at 1.87 eV all of them do, a spread of 0.23 eV. By axis, it is first reached at 1.87 eV across c and 1.64 eV along c.", "Up to 8 eV, the mean ε₂, smoothed by 0.1 eV, has peaks of 12 at 2.4 eV, 12 at 3.1 eV and 11 at 5.2 eV.", "Light of 589 nm lies above the direct gap, so the index there is the real part of a complex one, which we haven't tested and which can change fast with the wavelength. The mean index doesn't rise from 656 nm to 486, where it is 3.98 and 3.51, so it has no Abbe number.", "Sunlight (AM1.5G) offers 52.6 mA/cm² above the band gap of 0.84 eV, of which a film 500 nm thick on a mirror, with no reflection at its front, absorbs 22.9 by direct transitions. With only the radiative loss of a perfect absorber with that gap, a film's efficiency would be 11.2%. With so indirect a gap a real film also absorbs with a phonon's help, as silicon does, and could be far more efficient.", "Spin–orbit coupling, which is left out, narrows the least direct gap by 0.67 eV, and may move the onsets by as much. A solar cell's efficiency could be far from this one.", "The remaining notes are on the crystal's structure and ground state.", "The crystal lies 9 meV per atom above another structure of this formula, one built by analogy with a form of BaAl₂Te₄, in space group P4/nbm."]}, "run_times": {"this_property": ["HSE06 single point with band energies (7 atoms, 45 k-points, bands at 4 k-points): 33 s on 32 vCPUs (Intel Xeon).", "r²SCAN+rVV10 single point with independent-particle optics, 2 runs (7 atoms, 5×5×5 k-mesh): 60 s (1 k-point for the optics, 19 empty bands) and 13 min (54 empty bands, k·p interpolation between the k-points) on 4 vCPUs (Intel Xeon).", "Together these used 73 vCPU-minutes."]}}